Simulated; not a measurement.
{"formula": "Ba2CaCuFe2F14", "space_group": "C2/c", "property": "orbital make-up of the electronic states", "method": {"name": "r²SCAN+U (U = 3 eV on Cu and 2.5 eV on Fe), with Löwdin's projections of the states", "program": "our DFT code", "known_error": "In our tests on eleven compounds of Cr to Ni, VASP's U, which acts on other orbitals than our DFT code's, gave the d states 1 to 9 points more of the valence edge, in one made the lowest empty state another band's, and moved the d states' centre up by up to 0.4 eV and the anion's p down by up to 0.6 in the five where those were compared, while another choice of orbitals often changes a share by 10 to 60% of itself."}, "notes": ["Our DFT code projects the states on free atoms' orbitals, made orthogonal by Löwdin's method, and our own script averages over energy, so counts and shares are approximate.", "A shell's centre is the mean energy of the middle 80% of its filled states, over all its element's atoms, and its marks are the means around their 10% and 90% points. Its count includes its share of the bonds, so a formally empty shell has one too.", "What a shell has below the lowest energy that is counted, as in the 2s bands of N, O and F, is left out, so its count can be short.", "Energies are from the valence-band top, and states are counted down to −12 eV, or −17 for Ba 5p. A shell may have gaps between its marks, so its centre is a mean and needn't be a level. Weight in a distant band can pull a mark far out, and the centre too.", "The U lowers the filled states of the shell that it acts on and raises the empty ones, so these figures depend on its size.", "The shares of the highest filled and the lowest empty state are means over any states that are degenerate with them. Those within 0.3 eV can differ, since a flatter band nearby can outweigh that state.", "The rest of the states lies in shells that aren't named, such as most elements' outer s, or in no orbital, as between the atoms. Most metals' empty p shells aren't projected on, so their neighbours' counts and shares take in part of that weight.", "The empty d shells of Ba and Ca are projected on for the shares, and not for the counts.", "The d shells of Ba and Ca are wide enough to take in part of the neighbours' states, so their weight in the filled states can be too high.", "These states are calculated without spin–orbit coupling, which would split Ba 5p.", "The remaining notes are on the crystal's structure and ground state.", "In our tests on five chlorides and bromides, the gap in r²SCAN with a U was up to 1.5 eV too narrow. We have tested no fluoride, whose gap may be several eV too narrow.", "r²SCAN+U can choose the wrong magnetic order, or give one to a crystal that really has none.", "Where Cu is beyond divalent, the gap and the moments can be false: r²SCAN with a U gave both to LaCuO₃, whose films are paramagnetic metals (Wang et al., arXiv:2504.07369, 2025)."], "caution": "The crystal's structure or ground state is in some doubt; see the notes after the results.", "structure": {"cell": {"a": 13.772, "b": 5.362, "c": 14.792, "beta": 91.43}, "sites": [["Ba", "8f", 0.1907, 0.4338, 0.1214], ["Ca", "4e", 0, 0.9209, 0.25], ["Cu", "4a", 0, 0, 0], ["Fe", "8f", 0.1195, 0.4756, 0.3761], ["F", "8f", 0.0101, 0.4265, 0.6561], ["F", "8f", 0.0512, 0.0679, 0.1159], ["F", "8f", 0.0841, 0.296, 0.4849], ["F", "8f", 0.1235, 0.2023, 0.2917], ["F", "8f", 0.1339, 0.2276, 0.954], ["F", "8f", 0.1593, 0.3002, 0.7773], ["F", "8f", 0.2469, 0.0827, 0.5933]], "relaxed_in": "r²SCAN+U (U = 3 eV on Cu and 2.5 eV on Fe)", "starting_structure": "a measured one from the Crystallography Open Database"}, "values": {"filled_shells": {"Ba 5p": {"electrons_per_atom": 6.0, "centre_eV": -9.52, "lower_mark_eV": -9.6, "upper_mark_eV": -8.5}, "Cu 3d": {"electrons_per_atom": 9.1, "centre_eV": -2.47, "lower_mark_eV": -4.8, "upper_mark_eV": -0.6}, "Fe 3d": {"electrons_per_atom": 5.5, "centre_eV": -5.46, "lower_mark_eV": -6.6, "upper_mark_eV": -1.6}, "F 2p": {"electrons_per_atom": 5.7, "centre_eV": -2.56, "lower_mark_eV": -4.4, "upper_mark_eV": -1.2}}, "shares_within_0.3_eV_of_the_valence_band_top_percent": {"Cu 3d": 47, "F 2p": 44, "Fe 3d": 6, "the rest": 2}, "shares_within_0.3_eV_of_the_conduction_band_bottom_percent": {"Fe 3d": 79, "Cu 3d": 11, "F 2p": 9, "the rest": 1}, "shares_of_the_highest_filled_state_percent": {"Cu 3d": 48, "F 2p": 44, "Fe 3d": 5, "the rest": 2}, "shares_of_the_lowest_empty_state_percent": {"Cu 3d": 78, "F 2p": 17, "Ba 5d": 1, "the rest": 4}, "other_spins_edge_below_the_valence_band_top_eV": 0.58, "other_spins_edge_above_the_conduction_band_bottom_eV": 0.05, "top_and_bottom_have_opposite_spins": false}, "ground_state": {"method": "r²SCAN+U", "program": "our DFT code", "energy_above_hull_meV_per_atom": 0, "magnetic_order": "ferrimagnetic", "kind_of_order_is_decided_in_this_method": false}, "notes_on_the_results": {"notes": ["The highest energy at which Ba 5p holds most of the states is −9.39 eV, and the next band begins 2.70 eV above that.", "The remaining notes are on the crystal's structure and ground state.", "The magnetic order is undecided, since the lowest states are too close to rank with confidence.", "The electrons with a U may settle in several states, and this is the lowest that a search found in this cell."]}, "run_times": {"this_property": ["Our DFT code, r²SCAN+U single point with density of states, 2 runs (40 atoms, 75 k-points, 484-point k-mesh for the density of states, spin-polarised): 3.7 min each on 16 vCPUs (AMD EPYC).", "Of these, the runs added for the analysis of the shells (methods run: r²SCAN+U) used 59 vCPU-minutes.", "Of these, the runs added for the analysis of the band edges (methods run: r²SCAN+U) used 60 vCPU-minutes.", "A calculation may also rest on runs that weren't added for it."]}}